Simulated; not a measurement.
{"material": "amorphous SiO₂/largely crystalline HfO₂ with an oxide layer of 75% Be and 25% Ta", "family": "dipole layers between amorphous silica and largely crystalline hafnia", "design": {"dopant": "Be", "codopant": "Ta", "share": 25}, "added_cations_1e14_per_cm2": {"Be": 5.44, "Ta": 1.81}, "method": "Learned potentials made this structure. NEP89 quenched the two films, and PET-MAD relaxed them, and then, with every mass set to 25 u, melted the middle of the stack at 5000 K, held it at 3200 K for 4.5 ps, cooled it to 1400 K in 9 ps and then to 100 K, and relaxed it. r²SCAN at 500 eV (PAW, Γ point, dipole correction) then relaxed it for up to 12 steps, towards 0.12 eV/Å. Atoms tagged 0 stayed where the potentials put them, and those tagged 2 moved as one body. The undoped stacks' and crystalline oxides' values were calculated beforehand in the DFT code, with the same PAW files. A threshold shift is the vacuum step of a blank, which is the same stack with a layer of HfO₂, less this stack's.", "check_against_measurements": "This method missed its check: for six elements, differences between mean shifts were 0.32 V off, where 0.25 was allowed and predicting no change gives 0.44. That supports a large change's direction, and not its size. The other quantities are unchecked. No measured shift was compared for Be.", "limits": "There is no silicon channel, gate metal or fixed charge, and the layer was put at the interface by hand. The potentials have no explicit long-range electrostatics. PET-MAD's energies favour large dipoles more than r²SCAN's do, so it probably exaggerates differences between layers. The slab's free faces can set its gap. The melt's height is fixed by an assumed volume for each oxide, which the added thickness mostly repeats.", "note": "This is one small glass. Its step scatters from glass to glass by 0.6 to 1.2 V, depending on the layer, so only the mean of many is a prediction. A state's shares are as the DFT code divides it among the atoms, and another division would give other shares.", "zero_of_the_shifts": "The blank only adds HfO₂ to HfO₂, which should shift nothing, yet its vacuum step lies 0.26 ± 0.05 V from that of the stack with no layer, for an unknown cause. So the zero of these shifts is unsure by about that much, and those from the blank were mostly more negative than the measured ones.", "threshold_shift_of_all_cells_V": {"mean": 0.172, "standard_error": 0.075, "cells": 128, "mean_from_the_stack_with_no_layer": 0.437}, "r2SCAN": {"vacuum_step_hafnia_less_silica_eV": -2.306, "slab_gap_eV": 3.024, "highest_filled_state_shares": {"O": 0.94, "Si": 0.05, "Hf": 0.0, "Be": 0.01, "Ta": 0.0}, "lowest_empty_state_shares": {"O": 0.39, "Si": 0.0, "Hf": 0.6, "Be": 0.0, "Ta": 0.0}, "threshold_shift_V": 1.161, "largest_force_left_eV_per_angstrom": 0.076, "dopants": {"Be": {"effective_coordination_number": 3.36, "oxygen_bond_angstrom": 1.59, "share_of_its_oxygens_on_Si": 0.65, "share_of_its_oxygens_on_Hf": 0.47}, "Ta": {"effective_coordination_number": 4.69, "oxygen_bond_angstrom": 1.917, "share_of_its_oxygens_on_Si": 0.67, "share_of_its_oxygens_on_Hf": 0.22}}, "Si_O_Si_bridges": 38, "oxygens_on_one_Si": 21, "O_O_bonds": 0}, "structure_from_the_learned_potentials": {"cell_angstrom": [10.5, 10.5, 28.0], "elements": "O O O O O O O O O Si O O Si Si O Si Si Si O O O O O O O Si O O O O O Si O O O O O O O O O O Si Si Si O Si O O O Si O O O Si Si O O Si Si Si O Si O Si Si O O Si O Si Si O Hf O O Hf Hf Hf O O Hf Hf O O O O Hf O O O O Hf Hf Hf Hf Hf O O O O Hf Hf O O O Hf O Hf O O O Hf Hf O O Hf O O Hf O Hf O O O Hf Hf O O O O O O Hf O O O O O O O O O O Be O O O O O Be Be O Ta O Ta O O Be O O Be Be", "tags": "0110111011010100010100100010011100100001110011011111110100010000010011112111221212211112112211111122211222221222112122222212122111112212221211111111111111111111111", "positions_angstrom": [[2.528, 2.356, 7.723], [2.92, 8.426, 10.416], [0.021, 4.89, 11.952], [9.384, 2.866, 5.45], [3.041, 0.416, 11.289], [9.136, 1.089, 10.283], [2.238, 5.541, 13.089], [5.701, 1.542, 8.108], [4.007, 2.396, 10.009], [2.854, 7.03, 9.631], [9.777, 0.232, 5.719], [1.951, 6.035, 10.538], [1.121, 2.605, 8.496], [1.165, 6.017, 11.968], [4.651, 5.591, 5.18], [5.046, 5.304, 8.334], [5.757, 1.38, 6.495], [9.242, 10.105, 9.709], [10.267, 6.33, 7.535], [7.571, 9.878, 9.9], [6.161, 8.542, 7.837], [0.676, 4.146, 8.34], [0.592, 7.454, 12.403], [8.3, 8.687, 6.168], [2.06, 7.514, 8.321], [2.782, 2.344, 6.104], [4.309, 9.056, 12.423], [6.246, 7.569, 5.394], [6.214, 5.723, 7.302], [9.395, 1.044, 14.483], [10.197, 9.159, 10.617], [8.388, 0.042, 13.764], [2.756, 3.814, 5.416], [6.211, 10.37, 6.021], [6.502, 2.015, 10.659], [10.495, 1.789, 7.655], [9.468, 9.701, 8.174], [2.093, 6.323, 6.011], [4.251, 1.66, 5.882], [5.066, 9.826, 9.86], [1.415, 2.163, 10.028], [6.464, 7.602, 10.406], [6.706, 8.83, 6.34], [8.045, 3.649, 6.036], [3.918, 9.556, 10.936], [8.492, 6.555, 11.691], [3.29, 5.213, 5.999], [6.472, 7.025, 13.106], [9.069, 9.289, 12.977], [4.33, 6.406, 9.324], [2.759, 2.011, 10.939], [5.713, 4.056, 9.124], [6.899, 5.532, 15.408], [7.548, 0.897, 12.552], [1.117, 7.121, 7.049], [9.018, 5.123, 11.38], [1.428, 1.684, 5.455], [7.371, 4.934, 5.208], [9.78, 4.975, 8.301], [10.464, 8.943, 12.216], [6.162, 5.963, 5.697], [6.855, 2.518, 6.06], [9.676, 9.382, 6.603], [8.59, 4.231, 7.476], [10.389, 1.69, 6.023], [6.331, 8.845, 9.465], [3.717, 4.89, 7.529], [0.492, 8.458, 6.358], [5.975, 6.57, 14.506], [9.134, 4.983, 9.765], [5.488, 2.482, 9.429], [0.041, 9.654, 17.719], [3.559, 9.11, 22.82], [3.437, 4.396, 17.528], [0.205, 0.214, 19.02], [3.448, 5.541, 19.188], [1.81, 2.71, 22.39], [1.811, 7.959, 22.387], [0.071, 4.068, 17.676], [7.062, 6.67, 22.756], [5.186, 3.842, 12.367], [3.559, 5.295, 21.289], [5.31, 7.958, 22.388], [8.826, 5.204, 17.324], [10.482, 2.82, 19.159], [5.198, 3.244, 17.057], [8.089, 3.934, 12.136], [0.064, 0.045, 21.289], [0.576, 10.447, 16.347], [3.428, 3.507, 15.142], [0.058, 3.86, 22.813], [5.309, 9.425, 21.0], [2.095, 1.615, 18.608], [5.516, 1.728, 18.666], [5.266, 7.13, 18.729], [2.934, 9.848, 13.544], [6.774, 4.629, 17.153], [6.949, 5.606, 19.093], [0.061, 6.671, 22.756], [3.562, 1.42, 22.762], [1.811, 4.174, 20.998], [6.881, 9.52, 16.754], [4.568, 1.804, 15.537], [8.813, 9.429, 20.996], [1.813, 1.448, 20.808], [8.814, 6.7, 20.802], [8.81, 2.708, 22.383], [0.061, 9.112, 22.814], [8.83, 1.506, 18.62], [7.058, 3.859, 22.809], [5.307, 1.446, 20.802], [7.062, 1.419, 22.753], [8.745, 6.695, 18.693], [1.764, 7.054, 18.7], [5.31, 6.697, 20.804], [7.277, 2.848, 18.409], [5.309, 2.709, 22.383], [8.81, 4.177, 20.995], [8.816, 1.449, 20.8], [0.06, 5.294, 21.288], [1.813, 6.696, 20.805], [7.061, 0.042, 21.287], [3.853, 0.98, 13.966], [3.56, 3.862, 22.816], [3.001, 0.921, 16.781], [7.06, 5.294, 21.288], [3.56, 0.044, 21.293], [9.639, 2.323, 16.851], [5.67, 7.914, 15.459], [4.796, 8.866, 17.483], [1.895, 9.086, 17.796], [3.641, 0.244, 19.176], [1.813, 9.423, 20.996], [8.812, 7.961, 22.384], [7.026, 0.368, 19.164], [3.56, 6.669, 22.76], [0.061, 1.42, 22.76], [5.308, 4.175, 20.993], [5.051, 5.787, 17.277], [7.061, 9.11, 22.813], [7.198, 7.93, 18.105], [5.796, 0.727, 16.862], [0.078, 5.651, 19.174], [10.238, 8.068, 18.181], [9.992, 1.118, 15.84], [1.09, 9.885, 12.9], [4.574, 5.729, 14.26], [7.418, 9.918, 14.925], [1.801, 3.159, 17.287], [6.246, 2.481, 14.407], [2.205, 10.044, 16.444], [7.093, 7.128, 11.74], [3.662, 2.831, 18.953], [3.601, 4.309, 13.438], [3.067, 9.09, 15.407], [6.713, 2.78, 12.62], [2.723, 2.944, 12.256], [8.864, 10.181, 17.424], [7.692, 0.892, 10.831], [3.507, 7.999, 19.277], [1.787, 5.707, 17.213], [4.368, 8.492, 16.006], [3.506, 9.335, 18.441]]}, "structure_after_r2SCAN": {"cell_angstrom": [10.5, 10.5, 28.0], "elements": "O O O O O O O O O Si O O Si Si O Si Si Si O O O O O O O Si O O O O O Si O O O O O O O O O O Si Si Si O Si O O O Si O O O Si Si O O Si Si Si O Si O Si Si O O Si O Si Si O Hf O O Hf Hf Hf O O Hf Hf O O O O Hf O O O O Hf Hf Hf Hf Hf O O O O Hf Hf O O O Hf O Hf O O O Hf Hf O O Hf O O Hf O Hf O O O Hf Hf O O O O O O Hf O O O O O O O O O O Be O O O O O Be Be O Ta O Ta O O Be O O Be Be", "tags": "0110111011010100010100100010011100100001110011011111110100010000010011112111221212211112112211111122211222221222112122222212122111112212221211111111111111111111111", "positions_angstrom": [[2.528, 2.356, 7.723], [2.936, 8.464, 10.381], [0.06, 4.942, 11.952], [9.384, 2.866, 5.45], [3.058, 0.458, 11.272], [9.15, 1.121, 10.248], [2.253, 5.611, 13.11], [5.701, 1.542, 8.108], [4.013, 2.403, 9.972], [2.875, 7.054, 9.619], [9.777, 0.232, 5.719], [1.996, 6.065, 10.554], [1.121, 2.605, 8.496], [1.196, 6.075, 11.97], [4.651, 5.591, 5.18], [5.046, 5.304, 8.334], [5.757, 1.38, 6.495], [9.253, 10.132, 9.694], [10.267, 6.33, 7.535], [7.586, 9.9, 9.897], [6.161, 8.542, 7.837], [0.676, 4.146, 8.34], [0.634, 7.519, 12.398], [8.3, 8.687, 6.168], [2.06, 7.514, 8.321], [2.782, 2.344, 6.104], [4.307, 9.107, 12.405], [6.246, 7.569, 5.394], [6.214, 5.723, 7.302], [9.438, 1.147, 14.33], [10.222, 9.194, 10.595], [8.417, 0.119, 13.675], [2.756, 3.814, 5.416], [6.211, 10.37, 6.021], [6.52, 2.041, 10.616], [10.495, 1.789, 7.655], [9.468, 9.701, 8.174], [2.093, 6.323, 6.011], [4.251, 1.66, 5.882], [5.099, 9.84, 9.859], [1.41, 2.168, 10.03], [6.527, 7.591, 10.343], [6.706, 8.83, 6.34], [8.045, 3.649, 6.036], [3.931, 9.586, 10.907], [8.562, 6.613, 11.691], [3.29, 5.213, 5.999], [6.56, 7.294, 13.037], [9.09, 9.328, 12.946], [4.348, 6.422, 9.322], [2.77, 2.058, 10.912], [5.723, 4.068, 9.119], [6.964, 5.662, 15.253], [7.547, 0.932, 12.48], [1.117, 7.121, 7.049], [9.064, 5.177, 11.371], [1.428, 1.684, 5.455], [7.371, 4.934, 5.208], [9.78, 4.975, 8.301], [10.49, 8.997, 12.188], [6.162, 5.963, 5.697], [6.855, 2.518, 6.06], [9.676, 9.382, 6.603], [8.59, 4.231, 7.476], [10.389, 1.69, 6.023], [6.36, 8.861, 9.447], [3.717, 4.89, 7.529], [0.492, 8.458, 6.358], [6.039, 6.727, 14.384], [9.146, 5.012, 9.766], [5.493, 2.497, 9.404], [0.091, 9.79, 17.572], [3.619, 9.256, 22.659], [3.501, 4.535, 17.367], [0.264, 0.351, 18.872], [3.523, 5.687, 19.03], [1.87, 2.856, 22.228], [1.871, 8.105, 22.226], [0.114, 4.195, 17.505], [7.122, 6.815, 22.595], [5.24, 3.911, 12.251], [3.619, 5.441, 21.128], [5.37, 8.104, 22.227], [8.878, 5.345, 17.169], [10.52, 2.963, 18.997], [5.265, 3.376, 16.937], [8.143, 3.987, 12.115], [0.124, 0.191, 21.128], [0.627, 10.579, 16.2], [3.518, 3.655, 15.056], [0.118, 4.006, 22.652], [5.369, 9.571, 20.839], [2.147, 1.761, 18.446], [5.578, 1.886, 18.523], [5.306, 7.253, 18.576], [2.947, 9.999, 13.454], [6.836, 4.76, 16.991], [7.009, 5.74, 18.94], [0.121, 6.817, 22.595], [3.622, 1.566, 22.601], [1.871, 4.32, 20.837], [6.912, 9.658, 16.673], [4.624, 1.924, 15.418], [8.873, 9.575, 20.835], [1.873, 1.593, 20.647], [8.874, 6.846, 20.64], [8.87, 2.854, 22.221], [0.121, 9.258, 22.652], [8.89, 1.647, 18.457], [7.118, 4.004, 22.648], [5.367, 1.592, 20.641], [7.122, 1.565, 22.592], [8.805, 6.824, 18.532], [1.823, 7.196, 18.535], [5.37, 6.843, 20.643], [7.348, 2.988, 18.273], [5.369, 2.854, 22.222], [8.87, 4.323, 20.833], [8.876, 1.595, 20.639], [0.12, 5.44, 21.126], [1.873, 6.842, 20.643], [7.121, 0.188, 21.126], [3.921, 1.116, 13.844], [3.62, 4.007, 22.654], [3.035, 1.062, 16.646], [7.12, 5.44, 21.126], [3.62, 0.189, 21.132], [9.69, 2.448, 16.686], [5.72, 8.028, 15.382], [4.837, 9.009, 17.368], [1.948, 9.237, 17.667], [3.692, 0.38, 19.029], [1.873, 9.569, 20.835], [8.872, 8.107, 22.223], [7.082, 0.5, 19.005], [3.62, 6.815, 22.598], [0.121, 1.565, 22.598], [5.368, 4.321, 20.832], [5.119, 5.919, 17.118], [7.121, 9.256, 22.652], [7.254, 8.061, 17.987], [5.821, 0.861, 16.75], [0.144, 5.782, 19.01], [10.295, 8.201, 18.023], [10.05, 1.242, 15.679], [1.091, 9.972, 12.859], [4.663, 5.865, 14.084], [7.442, 10.052, 14.852], [1.854, 3.314, 17.148], [6.312, 2.582, 14.336], [2.256, 10.18, 16.318], [7.182, 7.22, 11.682], [3.712, 2.968, 18.801], [3.673, 4.417, 13.336], [3.121, 9.227, 15.307], [6.754, 2.842, 12.536], [2.755, 3.034, 12.203], [8.924, 10.307, 17.301], [7.702, 0.92, 10.787], [3.555, 8.138, 19.148], [1.885, 5.882, 17.047], [4.418, 8.628, 15.896], [3.55, 9.468, 18.312]]}, "run_times": ["melt and quench of 2 cells with the learned potential PET-MAD, 64 runs (163 atoms): 3,108 to 7,064 s each on 4 vCPUs (AMD EPYC).", "r²SCAN relaxation, 128 runs (163 atoms): 104 to 1,560 s each on 16 vCPUs (AMD EPYC, Intel Xeon).", "HSE06 single point, 4 runs (163 atoms): 369 to 661 s each on 16 vCPUs (AMD EPYC, Intel Xeon)."]}